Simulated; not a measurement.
{"formula": "Si0.245Ge0.755", "space_group": "Fd-3m", "property": "random alloy", "of": {"alloy": "Si1-xGex", "x": 0.755}, "method": {"name": "r²SCAN on a special quasirandom cell of 110 atoms, at 0 K and without the entropy of mixing; the gap is HSE06's without spin–orbit coupling, self-consistent on one k-point, plus what a dense mesh adds in the end members, and with degenerate band edges averaged", "program": "The DFT code, and icet 4.0 for the arrangement", "known_error": "In our tests on 14 alloys of tetrahedral semiconductors, the gap (with spin–orbit coupling, where that was calculated) was on average 0.2 eV narrower than the measured one (mostly at low temperature); outside the nitrides the bowing was on average 0.1 eV off, and usually too small; and six alloys' interaction parameters lay on average 0.03 eV from those fitted to phase diagrams, usually above."}, "notes": ["The distances are means over each shared site's 4 nearest atoms.", "The formation energy is relative to diamond Si and diamond Ge.", "Our list of phases has no other structure of this formula, so none was compared.", "Coordinates of k are in the reciprocal axes of the conventional cell."], "values": {"band_gap_eV": 1.05, "band_gap_with_spin_orbit_eV": 0.97, "gap_type": "indirect", "valence_top_at": "Γ", "conduction_bottom_at": "near k = (0.86, 0, 0)", "least_direct_gap_eV": 1.59, "gaps_to_the_conduction_edge_at_other_points_eV": {"L": 1.09}, "bowing_at_this_x_eV": 0.2, "end_members_gaps_in_this_structure_eV": {"Si": 1.14, "Ge": 0.77}, "mixing_energy_meV_per_atom": 7.5, "interaction_parameter_eV_per_shared_site": 0.04, "formation_energy_eV_per_atom": 0.007, "density_g_per_cm3": 4.64, "volume_Å3_per_atom": 22.08, "volume_above_vegards_law_percent": -0.3, "mean_nearest_neighbour_distances_Å": {"Si–Si": 2.37, "Si–Ge": 2.41, "Ge–Ge": 2.45}}, "structure": {"origin_choice": 2, "cell": {"a": 5.611}, "sites": [[{"Si": 0.245, "Ge": 0.755}, "8a", 0.125, 0.125, 0.125]], "relaxed_in": "r²SCAN", "starting_structure": "one between the relaxed Si and Ge, both begun in the structure of Si, which is a measured one from the Crystallography Open Database"}, "ground_state": {"method": "r²SCAN", "program": "dft", "energy_above_hull_meV_per_atom": 7}, "notes_on_the_results": {"notes": ["In our test HSE06 put germanium's Γ valley 0.14 eV too low against its L valley, so the gap at Γ is too narrow by about that.", "The gap with spin–orbit coupling is HSE06's, less the 0.08 eV that the coupling takes from r²SCAN's gap in this cell.", "The bowing is of the gap from Γ to near k = (0.86, 0, 0), which is 1.14 eV in Si and 1.07 in Ge.", "The structure is the supercell's average, in Si's symmetry, and the atoms lie up to 0.08 Å from its sites. A learned potential took the relaxation's first steps, and DFT finished it."]}, "run_times": {"this_property": ["r²SCAN single point, 6 runs (2 atoms): from 1 s (6×6×6 k-mesh, spin-polarised) to 4 s (440 k-points) on 4 vCPUs, summing to 14 s.", "r²SCAN relaxation, 2 runs (2 atoms): 2 s (432 k-points, 3 steps) and 4 s (7×7×7 k-mesh, 4 steps) on 4 vCPUs (Intel Xeon).", "r²SCAN relaxation (110 atoms, 2×2×2 k-mesh, 4 steps): 9.6 min on 16 vCPUs (AMD EPYC).", "r²SCAN single point with band energies, 7 runs (2 atoms): from 1 s (8×8×8 k-mesh, bands at 109 k-points) to 3 s (55 k-points, bands at 3 k-points) on 4 vCPUs, summing to 14 s.", "r²SCAN single point with band energies (110 atoms, 1 k-point, bands at 8 k-points): 10 min on 16 vCPUs (Intel Xeon).", "The learned potential PET-MAD, relaxations of the shaken end members, with the choice of their supercell (110 atoms): 42 s on 4 vCPUs (Intel Xeon).", "HSE06 single point with band energies, 4 runs (2 atoms, bands at 3 k-points): from 6 s (7×7×7 k-mesh) to 45 s (55 k-points) on 16 vCPUs, summing to 95 s.", "icet and the learned potential PET-MAD, search for a special quasirandom structure, and its relaxation to start DFT from (110 atoms): 36 s on 4 vCPUs (Intel Xeon).", "r²SCAN+SOC single point with band energies, 2 runs (2 atoms, 55 k-points, bands at 3 k-points): 5 to 9 s each on 4 vCPUs.", "r²SCAN+SOC single point with band energies (110 atoms, 1 k-point, bands at 2 k-points): 21 min on 32 vCPUs (AMD EPYC).", "HSE06 single point with unfolded bands (110 atoms, 1 k-point, bands at 3 k-points): 19 min on 32 vCPUs (AMD EPYC).", "Together these used 27 vCPU-hours.", "Its runs, timed or not, include those on its pure end members."]}}